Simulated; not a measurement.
{"formula": "Zr6ON", "space_group": "P-31c", "property": "relaxed structure and formation energy", "method": {"name": "r²SCAN", "program": "dft", "known_error": "On compounds other than oxides and halides in our tests, it missed measured formation enthalpies by 0.06 eV per atom and volumes by 1.6% on average. Its competing phases and elements may have used any of our builds. Put on one zero, their energies agreed within 0.13 meV per atom in nine of ten, but about one magnetic run in fifty ended in another state."}, "notes": ["A learned potential took the relaxation's first steps, and DFT finished it. No distortion of lower symmetry was looked for, except any that an order of spins or orbitals brings, so the crystal may be unstable against one.", "The hull is built from a list of measured and predicted phases of these elements, in the same method. Most of those were relaxed by a learned potential and then loosely by DFT, which in a few left the potential's cell as it was.", "In our tests the cohesive energies of 22 transition metals missed by 0.4 eV per atom on average, and a compound carries its elements' errors in proportion.", "The states at the Fermi level are averaged over about 0.1 eV.", "The formation energy is relative to ω-Zr (lower in r²SCAN than its usual form), O₂ molecules and N₂ molecules.", "Our list of phases has no other structure of this formula, so none was compared."], "structure": {"cell": {"a": 5.66, "c": 10.459}, "sites": [["Zr", "12i", 0.0108, 0.3311, 0.1232], ["O", "2c", "1/3", "2/3", 0.25], ["N", "2b", 0, 0, 0]], "relaxed_in": "r²SCAN", "before_relaxation": {"source": "a calculated one from the Alexandria database", "space_group": "P-31c", "cell": {"a": 5.676, "c": 10.521}, "sites": [["Zr", "12i", 0.0095, 0.3303, 0.1234], ["O", "2c", "1/3", "2/3", 0.25], ["N", "2b", 0, 0, 0]]}}, "values": {"formation_energy_eV_per_atom": -1.283, "energy_above_hull_meV_per_atom": 0, "cohesive_energy_eV_per_atom": 6.5, "band_gap_eV": 0.0, "states_at_fermi_level_per_eV_per_atom": 0.66, "unenhanced_sommerfeld_coefficient_mJ_per_K2_per_mol_of_atoms": 1.55, "density_g_per_cm3": 6.61, "volume_Å3_per_atom": 18.13, "magnetic_order": "none", "dimensions_of_bonding": 3, "is_polar": false, "nearest_neighbours_Å": {"Zr–N": 2.25, "Zr–O": 2.29}, "neighbours": {"Zr": "1 N at 2.25 Å, 1 O at 2.29 Å (N–Zr–O 135°) and 12 Zr at 3.17 to 3.38 Å", "O": "6 Zr at 2.29 Å [OZr₆ octahedron]", "N": "6 Zr at 2.25 Å [NZr₆ octahedron]"}, "lowest_mixture_of_other_formulas": [{"formula": "Zr2N", "space_group": "P4_2/mnm", "share_of_atoms": 0.375, "formation_energy_eV_per_atom": -1.38, "structure_is_from": "the Materials Project"}, {"formula": "Zr3O", "space_group": "R-3c", "share_of_atoms": 0.333, "formation_energy_eV_per_atom": -1.52, "structure_is_from": "the Materials Project"}, {"formula": "Zr6O", "space_group": "P-31c", "share_of_atoms": 0.292, "formation_energy_eV_per_atom": -0.875, "structure_is_by_analogy": true}], "energy_above_that_mixture_meV_per_atom": -3}, "notes_on_the_results": {"notes": ["The relaxed crystal is itself among the listed phases, one from Alexandria.", "No lower state came from starting with parallel or opposed spins."]}, "run_times": {"relaxation_and_ground_state": ["The learned potential PET-MAD, first guess at the structure, which DFT may not use (16 atoms): 13 s on 4 vCPUs (AMD EPYC).", "r²SCAN single point, 2 runs (16 atoms): 16 s (48 k-points, spin-polarised) and 16 s (150 k-points, light settings) on 4 vCPUs (AMD EPYC).", "r²SCAN single point, 9 runs (16 atoms): from 9 s to 26 s (both of those: 150 k-points, spin-polarised, light settings) on 16 vCPUs (AMD EPYC), summing to 2.1 min.", "r²SCAN relaxation (16 atoms, 196 k-points, 6 steps): 12 s on 16 vCPUs (AMD EPYC).", "r²SCAN single point with band energies (16 atoms, 196 k-points, bands at 123 k-points): 11 s on 16 vCPUs (AMD EPYC).", "Together these used 43 vCPU-minutes."]}}